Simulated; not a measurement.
{"formula": "C19H18ClNO", "space_group": "P-1", "property": "electric field gradients and quadrupole couplings", "method": {"name": "r²SCAN+rVV10", "program": "dft", "known_error": "In our tests on 74 crystals, 83 quadrupole couplings of various elements lay typically 10% from the measured ones, and within 25% four times in five, though small ones can be far off."}, "notes": ["The gradients are for atoms at rest. Vzz is the tensor's principal value of largest size. A coupling is the size of eQVzz/h, for the isotope's tabulated quadrupole moment Q (Stone, IAEA, INDC(NDS)-0833, 2021). A site's number counts its element's sites in the structure's order.", "Our tests had no ²H, and no ¹⁴N in a molecule. Where water or a CH₃, NH₃ or NH₄ group turns, a measured coupling is an average, and can be far smaller.", "The remaining notes are on the crystal's structure and ground state.", "In a crystal of molecules, the gap in r²SCAN+rVV10 was typically 35 to 45% narrower than by G₀W₀ in our tests."], "caution": "Some of these results are doubtful; see the notes after them.", "values": {"sites": {"C1": {"Vzz_1e21_V_per_m2": 2.59, "asymmetry": 0.16}, "C2": {"Vzz_1e21_V_per_m2": 2.93, "asymmetry": 0.16}, "C3": {"Vzz_1e21_V_per_m2": -3.63, "asymmetry": 0.81}, "C4": {"Vzz_1e21_V_per_m2": 4.35, "asymmetry": 0.09}, "C5": {"Vzz_1e21_V_per_m2": 3.02, "asymmetry": 0.31}, "C6": {"Vzz_1e21_V_per_m2": 2.95, "asymmetry": 0.16}, "C7": {"Vzz_1e21_V_per_m2": 3.04, "asymmetry": 0.21}, "C8": {"Vzz_1e21_V_per_m2": 2.72, "asymmetry": 0.28}, "C9": {"Vzz_1e21_V_per_m2": 0.9, "asymmetry": 0.98}, "C10": {"Vzz_1e21_V_per_m2": 2.42, "asymmetry": 0.68}, "C11": {"Vzz_1e21_V_per_m2": -3.52, "asymmetry": 0.78}, "C12": {"Vzz_1e21_V_per_m2": 2.58, "asymmetry": 0.36}, "C13": {"Vzz_1e21_V_per_m2": 2.96, "asymmetry": 0.15}, "C14": {"Vzz_1e21_V_per_m2": 2.76, "asymmetry": 0.39}, "C15": {"Vzz_1e21_V_per_m2": 2.97, "asymmetry": 0.17}, "C16": {"Vzz_1e21_V_per_m2": 3.09, "asymmetry": 0.11}, "C17": {"Vzz_1e21_V_per_m2": 2.91, "asymmetry": 0.12}, "C18": {"Vzz_1e21_V_per_m2": 2.93, "asymmetry": 0.1}, "C19": {"Vzz_1e21_V_per_m2": 3.01, "asymmetry": 0.08}, "H1": {"Vzz_1e21_V_per_m2": 2.73, "asymmetry": 0.06, "isotope": "2H", "quadrupole_coupling_size_MHz": 0.188, "highest_NQR_line_MHz": 0.144}, "H2": {"Vzz_1e21_V_per_m2": 2.85, "asymmetry": 0.08, "isotope": "2H", "quadrupole_coupling_size_MHz": 0.197, "highest_NQR_line_MHz": 0.151}, "H3": {"Vzz_1e21_V_per_m2": 2.78, "asymmetry": 0.08, "isotope": "2H", "quadrupole_coupling_size_MHz": 0.192, "highest_NQR_line_MHz": 0.148}, "H4": {"Vzz_1e21_V_per_m2": 2.8, "asymmetry": 0.08, "isotope": "2H", "quadrupole_coupling_size_MHz": 0.193, "highest_NQR_line_MHz": 0.149}, "H5": {"Vzz_1e21_V_per_m2": 2.94, "asymmetry": 0.05, "isotope": "2H", "quadrupole_coupling_size_MHz": 0.203, "highest_NQR_line_MHz": 0.155}, "H6": {"Vzz_1e21_V_per_m2": 2.91, "asymmetry": 0.06, "isotope": "2H", "quadrupole_coupling_size_MHz": 0.201, "highest_NQR_line_MHz": 0.154}, "H7": {"Vzz_1e21_V_per_m2": 2.72, "asymmetry": 0.09, "isotope": "2H", "quadrupole_coupling_size_MHz": 0.188, "highest_NQR_line_MHz": 0.145}, "H8": {"Vzz_1e21_V_per_m2": 2.85, "asymmetry": 0.05, "isotope": "2H", "quadrupole_coupling_size_MHz": 0.197, "highest_NQR_line_MHz": 0.151}, "H9": {"Vzz_1e21_V_per_m2": 2.85, "asymmetry": 0.06, "isotope": "2H", "quadrupole_coupling_size_MHz": 0.197, "highest_NQR_line_MHz": 0.151}, "H10": {"Vzz_1e21_V_per_m2": 2.66, "asymmetry": 0.03, "isotope": "2H", "quadrupole_coupling_size_MHz": 0.184, "highest_NQR_line_MHz": 0.139}, "H11": {"Vzz_1e21_V_per_m2": 2.69, "asymmetry": 0.1, "isotope": "2H", "quadrupole_coupling_size_MHz": 0.186, "highest_NQR_line_MHz": 0.144}, "H12": {"Vzz_1e21_V_per_m2": 2.83, "asymmetry": 0.05, "isotope": "2H", "quadrupole_coupling_size_MHz": 0.195, "highest_NQR_line_MHz": 0.149}, "H13": {"Vzz_1e21_V_per_m2": 2.83, "asymmetry": 0.07, "isotope": "2H", "quadrupole_coupling_size_MHz": 0.196, "highest_NQR_line_MHz": 0.15}, "H14": {"Vzz_1e21_V_per_m2": 2.72, "asymmetry": 0.06, "isotope": "2H", "quadrupole_coupling_size_MHz": 0.188, "highest_NQR_line_MHz": 0.144}, "H15": {"Vzz_1e21_V_per_m2": 2.93, "asymmetry": 0.05, "isotope": "2H", "quadrupole_coupling_size_MHz": 0.203, "highest_NQR_line_MHz": 0.155}, "H16": {"Vzz_1e21_V_per_m2": 2.95, "asymmetry": 0.06, "isotope": "2H", "quadrupole_coupling_size_MHz": 0.204, "highest_NQR_line_MHz": 0.156}, "H17": {"Vzz_1e21_V_per_m2": 2.86, "asymmetry": 0.07, "isotope": "2H", "quadrupole_coupling_size_MHz": 0.198, "highest_NQR_line_MHz": 0.152}, "H18": {"Vzz_1e21_V_per_m2": 3.28, "asymmetry": 0.17, "isotope": "2H", "quadrupole_coupling_size_MHz": 0.227, "highest_NQR_line_MHz": 0.18}, "O": {"Vzz_1e21_V_per_m2": 16.5, "asymmetry": 0.96, "isotope": "17O", "quadrupole_coupling_size_MHz": 10.2, "highest_NQR_line_MHz": 2.73}, "N": {"Vzz_1e21_V_per_m2": 1.8, "asymmetry": 0.27, "isotope": "14N", "quadrupole_coupling_size_MHz": 0.89, "highest_NQR_line_MHz": 0.727}, "Cl": {"Vzz_1e21_V_per_m2": 2.47, "asymmetry": 0.72, "Vzz_axis": "at 24° to the line to its nearest atom, an H", "isotope": "35Cl", "quadrupole_coupling_size_MHz": 4.87, "highest_NQR_line_MHz": 2.64}}}, "structure": {"cell": {"a": 6.228, "b": 8.4, "c": 15.068, "alpha": 102.25, "beta": 92.35, "gamma": 106.51}, "sites": [["C", "2i", 0.0159, 0.2901, 0.3453], ["C", "2i", 0.0151, 0.6969, 0.563], ["C", "2i", 0.0403, 0.8028, 0.1138], ["C", "2i", 0.1122, 0.1068, 0.1605], ["C", "2i", 0.0997, 0.9144, 0.8835], ["C", "2i", 0.158, 0.307, 0.4995], ["C", "2i", 0.1818, 0.9615, 0.1573], ["C", "2i", 0.205, 0.6865, 0.3047], ["C", "2i", 0.2141, 0.4309, 0.1853], ["C", "2i", 0.2243, 0.2858, 0.3158], ["C", "2i", 0.2352, 0.0757, 0.9261], ["C", "2i", 0.2654, 0.2797, 0.216], ["C", "2i", 0.3072, 0.8451, 0.3632], ["C", "2i", 0.33, 0.6022, 0.2478], ["C", "2i", 0.3363, 0.1597, 0.6914], ["C", "2i", 0.3639, 0.3002, 0.47], ["C", "2i", 0.3973, 0.2909, 0.3787], ["C", "2i", 0.4394, 0.3186, 0.7499], ["C", "2i", 0.4625, 0.0783, 0.6344], ["H", "2i", 0.0332, 0.4127, 0.1806], ["H", "2i", 0.025, 0.6264, 0.3021], ["H", "2i", 0.0811, 0.6847, 0.1085], ["H", "2i", 0.1217, 0.7146, 0.7029], ["H", "2i", 0.1343, 0.3183, 0.5711], ["H", "2i", 0.1734, 0.6865, 0.5392], ["H", "2i", 0.1627, 0.8079, 0.8865], ["H", "2i", 0.1568, 0.0987, 0.69], ["H", "2i", 0.2083, 0.9098, 0.4069], ["H", "2i", 0.2636, 0.4285, 0.1161], ["H", "2i", 0.269, 0.3338, 0.954], ["H", "2i", 0.3448, 0.9724, 0.1903], ["H", "2i", 0.3417, 0.3828, 0.7943], ["H", "2i", 0.4025, 0.1041, 0.9604], ["H", "2i", 0.3817, 0.9558, 0.5883], ["H", "2i", 0.4415, 0.7101, 0.6447], ["H", "2i", 0.4996, 0.306, 0.5192], ["H", "2i", 0.4647, 0.6842, 0.8498], ["O", "2i", 0.4927, 0.2858, 0.2081], ["N", "2i", 0.1635, 0.2117, 0.9259], ["Cl", "2i", 0.3165, 0.6111, 0.9618]], "relaxed_in": "r²SCAN+rVV10", "starting_structure": "a measured one from the Crystallography Open Database"}, "ground_state": {"method": "r²SCAN+rVV10", "program": "dft", "energy_above_hull_meV_per_atom": 174, "magnetic_order": "none"}, "notes_on_the_results": {"notes": ["By Löwdin's projections, Cl's p orbital along the axis of Vzz holds 1.86 electrons, and the two across it 1.92 each on average. These counts move charge from anions to cations, so they compare only between sites with like neighbours, and to about 0.03 electron. In our tests an imbalance of under 0.2 electron followed the gradient poorly.", "Where the asymmetry is near 1, Vzz's sign and axis say little."]}, "run_times": {"this_property": ["r²SCAN+rVV10 single point with electric field gradients (80 atoms, 72 k-points): 34 s on 16 vCPUs (AMD EPYC).", "r²SCAN+rVV10 single point (80 atoms, 72 k-points): 56 s on 16 vCPUs (AMD EPYC).", "Together these used 24 vCPU-minutes."]}}